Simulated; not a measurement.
{"formula": "K2MnU2Te6", "space_group": "C2/m", "property": "Bader charges", "method": {"name": "r²SCAN+rVV10, with Bader's analysis of the density", "program": "our DFT code", "known_error": "In our tests on over 100 crystals, our DFT code's and VASP's mean charges of an element differed by 0.01 e in the median, and by about 0.3 e at most, in perchlorates, where our DFT code's match a calculation with all the electrons."}, "notes": ["A Bader charge is not an oxidation state: in a salt it's usually smaller, and in an alloy it also counts how the atoms share the space.", "Our own script averages the atoms' charges, and gives any maximum of the density on a bond between two like atoms of a non-metal or metalloid to those atoms.", "Electrons between the atoms, as in an electride, count as an atom's unless the density has a maximum there.", "The values leave out spin–orbit coupling.", "The remaining notes are on the crystal's structure and ground state.", "A partly filled 5f shell has several states in r²SCAN, and a calculation can end in one that is up to 0.1 eV per atom above the lowest, with another gap and another ranking of the magnetic orders. In our tests, r²SCAN's volumes for metals with moments on uranium ran from 4% too small to 7% too large.", "DFT can miss strong correlation in the 5f bands of uranium, so the real states at the Fermi level may be quite different.", "r²SCAN+rVV10 can give a metal moments that are too large, or that the real one lacks, and can choose the wrong order."], "caution": "The crystal's structure or ground state is in some doubt; see the notes after the results.", "structure": {"cell": {"a": 7.533, "b": 12.991, "c": 8.628, "beta": 107.23}, "sites": [["K", "4g", 0, 0.1699, 0], ["Mn", "2c", 0, 0, 0.5], ["U", "4h", 0, 0.3321, 0.5], ["Te", "4i", 0.2578, 0, 0.2924], ["Te", "8j", 0.2342, 0.1596, 0.7064]], "relaxed_in": "r²SCAN+rVV10", "starting_structure": "a calculated one from the Alexandria database"}, "values": {"mean_charges_e": {"K": 0.8, "Mn": 1.06, "U": 1.76, "Te": -1.03}, "mean_basin_volumes_Å3": {"K": 23.0, "Mn": 14.7, "U": 22.8, "Te": 48.2}}, "ground_state": {"method": "r²SCAN+rVV10", "program": "our DFT code", "energy_above_hull_meV_per_atom": 59, "magnetic_order": "ferromagnetic", "kind_of_order_is_decided_in_this_method": false}, "notes_on_the_results": {"notes": ["The remaining notes are on the crystal's structure and ground state.", "The ground state's moments on uranium are the spins alone, without the orbital moments that spin–orbit coupling brings. The real moments on uranium, and their order, may be quite different, and in many such metals they vanish.", "The magnetic order is undecided, since the lowest states are too close to rank with confidence.", "The ground state's bands, in r²SCAN+rVV10, touch or overlap only slightly, and that functional can close a real gap."]}, "run_times": {"this_property": ["Our DFT code, r²SCAN+rVV10 single point with Bader charges (11 atoms, 240 k-points, spin-polarised): 4.8 min on 16 vCPUs (Intel Xeon)."]}}